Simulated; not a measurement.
{"formula": "TaNb3Mo4", "space_group": "Pmmm", "property": "orbital make-up of the electronic states", "method": {"name": "r²SCAN, with Löwdin's projections of the states", "program": "our DFT code", "known_error": "In our tests on 61 crystals, our DFT code and VASP agreed within 0.05 eV on a centre and 1 point on a share nine times in ten, but another choice of orbitals often changes a share by 10 to 60% of itself, and typically moves a centre by 0.1 eV, or by 0.3 for an early metal's d and 0.7 for a metal's p."}, "notes": ["Our DFT code projects the states on free atoms' orbitals, made orthogonal by Löwdin's method, and our own script averages over energy, so counts and shares are approximate.", "A shell's centre is the mean energy of the middle 80% of its filled states, over all its element's atoms, and its marks are the means around their 10% and 90% points. Its count includes its share of the bonds, so a formally empty shell has one too.", "Energies are from the Fermi level, and states are counted down to −17 eV. A shell may have gaps between its marks, so its centre is a mean and needn't be a level. Weight in a distant band can pull a mark far out, and the centre too.", "Densities of states are of both spins, and are converged to about 5%, except beside narrow peaks and in dips. Those at the Fermi level are averaged over about 0.1 eV, so beside a steep edge they take in its tail.", "The rest of the states lies in shells that aren't named, such as most elements' outer s, or in no orbital, as between the atoms. Most metals' empty p shells aren't projected on, so their neighbours' counts and shares take in part of that weight.", "These states are calculated without spin–orbit coupling, which would split Ta 5d."], "structure": {"cell": {"a": 3.217, "b": 4.549, "c": 9.1}, "sites": [["Ta", "1a", 0, 0, 0], ["Nb", "1c", 0, 0, 0.5], ["Nb", "2r", 0, 0.5, 0.2491], ["Mo", "1f", 0.5, 0.5, 0], ["Mo", "1h", 0.5, 0.5, 0.5], ["Mo", "2s", 0.5, 0, 0.2503]], "relaxed_in": "r²SCAN", "starting_structure": "a calculated one from the Alexandria database"}, "values": {"filled_shells": {"Ta 5d": {"electrons_per_atom": 3.9, "centre_eV": -2.1, "lower_mark_eV": -3.9, "upper_mark_eV": -0.5}, "Nb 4d": {"electrons_per_atom": 4.2, "centre_eV": -2.09, "lower_mark_eV": -3.8, "upper_mark_eV": -0.6}, "Mo 4d": {"electrons_per_atom": 5.3, "centre_eV": -2.0, "lower_mark_eV": -3.8, "upper_mark_eV": -0.5}}, "states_at_the_fermi_level_per_eV_per_atom": 0.57, "mean_states_per_eV_per_atom_in_ranges_from_the_fermi_level": {"−1.5 to 0 eV": 1.25, "−0.3 to 0 eV": 0.71, "0 to 0.3 eV": 0.54, "0 to 1.5 eV": 0.45}, "shares_at_the_fermi_level_percent": {"Mo 4d": 48, "Nb 4d": 25, "Ta 5d": 8, "the rest": 20}, "states_at_the_fermi_level_per_eV_per_atom_of_its_element": {"Ta 5d": 0.36, "Nb 4d": 0.37, "Mo 4d": 0.54}}, "ground_state": {"method": "r²SCAN", "program": "our DFT code", "energy_above_hull_meV_per_atom": 2, "magnetic_order": "none"}, "notes_on_the_results": {"notes": ["Within 1.5 eV of the Fermi level the density of states, per eV and atom and averaged over about 0.1 eV, is highest (1.82) at −0.70 eV. It stays above half of that from −2.38 to −0.28 eV, which reaches beyond those 1.5 eV. Within 1.5 eV of the Fermi level it is lowest (0.29) at +1.05 eV."]}, "run_times": {"this_property": ["Our DFT code, r²SCAN single point with density of states (8 atoms, 352 k-points, 2,400-point k-mesh for the density of states): 20 s on 16 vCPUs (AMD EPYC)."]}}